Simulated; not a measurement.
{"formula": "CuCr4TiSe8", "space_group": "F-43m", "property": "dielectric response", "method": {"name": "r²SCAN+U (U = 1 eV on Cr and 1.4 eV on Ti) finite displacements for the vibrations and the Born charges, by forces and Berry phases, and HSE06 perturbation theory for the electronic permittivity, at 0 K, in its magnetic order and averaged over that order's domains", "program": "dft", "known_error": "In our tests of this method on magnetic insulators in which HSE06 gave a value, most of them with a U, the electronic permittivity was typically 5% from the measured one (12 crystals, whose mean errors reached 10%), and the static one typically 7% (15, many measured at room temperature, whose mean errors reached 21%)."}, "notes": ["HSE06, or a U, can also open a gap in a crystal that is really a metal, and an insulator's response then doesn't apply to it.", "The indices and the reflectance, at normal incidence, hold well below the gap and above the vibrations, and the polarisability is by Clausius and Mossotti's relation.", "Tensors have x along a and y in the plane of a and b, and a Born tensor is that of the atom at its site's listed position, with a row for each direction of the field. An element's sites are numbered in the structure's order.", "The listed frequencies are harmonic, at Γ and transverse, with each degenerate set given once. Stability away from Γ wasn't calculated.", "The static permittivity is for a cell that keeps its shape, so it leaves out any part from a piezoelectric strain.", "The remaining notes are on the crystal's structure and ground state.", "Without a U, r²SCAN can turn an insulating sulfide or selenide with moments into a metal, as r²SCAN did GaV₄S₈ in our tests, though most such metals had no gap in HSE06 either.", "r²SCAN can give a metal moments that are too large, or that the real one lacks, and can choose the wrong order."], "caution": "Some of these results are doubtful; see the notes after them.", "values": {"static_permittivity": 16.1, "electronic_permittivity": 11.7, "ionic_permittivity": 4.4, "refractive_index": 3.42, "principal_refractive_indices": [3.419, 3.419, 3.419], "birefringence": 0.0, "reflectance_below_the_gap": 0.3, "electronic_polarisability_Å3_per_formula_unit": 55.5, "static_permittivity_tensor": [[16.1, 0, 0], [0, 16.1, 0], [0, 0, 16.1]], "electronic_permittivity_tensor": [[11.7, 0, 0], [0, 11.7, 0], [0, 0, 11.7]], "born_charges_e": [{"site": "Cu", "mean": 0.72}, {"site": "Cr", "mean": 2.34, "tensor": [[2.34, 0.53, 0.53], [0.53, 2.34, 0.53], [0.53, 0.53, 2.34]]}, {"site": "Ti", "mean": 5.15}, {"site": "Se1", "mean": -2.75, "tensor": [[-2.75, -0.39, -0.39], [-0.39, -2.75, -0.39], [-0.39, -0.39, -2.75]]}, {"site": "Se2", "mean": -1.06, "tensor": [[-1.06, 0.17, 0.17], [0.17, -1.06, 0.17], [0.17, 0.17, -1.06]]}], "infrared_active_frequencies_cm-1": [95, 104, 157, 179, 252, 276, 283], "permittivity_that_each_adds": [0.67, 0.09, 0.35, 0.09, 1.52, 0.95, 0.73], "other_optical_frequencies_cm-1": [92, 135, 140, 146, 202, 223, 233, 237, 283], "highest_polar_longitudinal_frequency_cm-1": 306}, "structure": {"cell": {"a": 10.553}, "sites": [["Cu", "4a", 0, 0, 0], ["Cr", "16e", 0.6283, 0.6283, 0.6283], ["Ti", "4c", 0.25, 0.25, 0.25], ["Se", "16e", 0.384, 0.384, 0.384], ["Se", "16e", 0.867, 0.867, 0.867]], "relaxed_in": "r²SCAN", "starting_structure": "a calculated one from the Open Quantum Materials Database"}, "ground_state": {"method": "r²SCAN", "program": "dft", "energy_above_hull_meV_per_atom": 33, "magnetic_order": "ferromagnetic"}, "notes_on_the_results": {"notes": ["Those differ slightly, which adds to the error of any difference between the runs, and can by itself fail a check.", "In r²SCAN the gap is under 0.3 eV, so the crystal was relaxed again in r²SCAN+U, with a U of 1 eV on Cr and 1.4 eV on Ti. These results are for that crystal, and the structure that is given is the one from which it began. The new cell is 1.4% larger, and its gap on the k-mesh is 0.50 eV.", "Perturbation theory here doesn't take r²SCAN with spin, so the electronic permittivity is HSE06's, on the same structure. The DFT code puts the error of ε∞ from its k-points at 0.25, or 2.1% of its mean, which is within the 5% that we allow.", "Of the 4.40 that the ions add to the mean permittivity, 1.52 comes from the vibration at 252 cm⁻¹ (kinetic energy 75% Cr and 24% Se), 0.95 from that at 276 cm⁻¹ (50% Cr, 35% Se and 15% Ti) and 0.73 from that at 283 cm⁻¹ (51% Ti, 30% Cr and 20% Se). The lowest vibration that adds 0.1 or more is at 95 cm⁻¹ (45% Se, 40% Cu and 11% Cr), and adds 0.67. The polar vibrations' mean frequency, weighted by what each adds and taken over inverse squares, is 174 cm⁻¹.", "The lowest optical vibration's kinetic energy is 74% Se and 26% Cr, and the highest one's 91% Cr.", "The crystal has no gap in r²SCAN, and a separate run found one of 0.85 eV in HSE06. That gap is from a start with the d or f orbitals filled another way, which ends 22 meV per atom below the usual start, with no atom moved. A run from such a start needn't keep the magnetic order.", "Where the gap without exact exchange is narrow or closed, as it is here, HSE06's electronic permittivity can be far off.", "For comparison, the crystal was relaxed again and calculated wholly in PBEsol, with a U of 2.8 eV on Cr and 4 eV on Ti. Against the new cell's, its volume there is 1.7% smaller. Its gap on the k-mesh is then 0.43 eV. That gives a mean electronic permittivity of 18.57 and a static one of 22.7, with the lowest vibration at 85 cm⁻¹. That relaxation, and any run in PBEsol with phonons or Berry phases, count in this record's times, but not in its values.", "The remaining notes are on the crystal's structure and ground state.", "The Ti ions lie on a symmetry axis and, by a rough count from the net moment, may have their d level partly filled, and no run started from a Jahn–Teller distortion that alternates from ion to ion. So r²SCAN could have missed a gap that needs such a distortion, or an order of the orbitals or charges.", "The ground state's Fermi level lies about 0.3 eV above a gap of about 0.4 eV, with 1 electron between them for every 14 atoms."]}, "run_times": {"this_property": ["r²SCAN+U single point, 3 runs (14 atoms, 3×3×3 k-mesh, spin-polarised): 68 s to 2.1 min each on 4 vCPUs (Intel Xeon), summing to 5.2 min.", "r²SCAN+U search for the lowest filling of the orbitals, 2 runs (14 atoms, 2×2×2 k-mesh, spin-polarised, light settings): 29 s to 3.6 min each on 4 vCPUs (Intel Xeon).", "r²SCAN+U single point, 10 runs (14 atoms, spin-polarised): from 16 s (16 k-points, light settings) to 95 s (128 k-points) on 4 vCPUs (Intel Xeon), summing to 5.8 min.", "r²SCAN+U relaxation, 3 runs (14 atoms, spin-polarised): from 26 s (5×5×5 k-mesh, 2 steps) to 60 s (4×4×4 k-mesh, 6 steps) on 16 vCPUs (Intel Xeon), summing to 1.9 min.", "r²SCAN+U single point with band energies, 3 runs (14 atoms, 5×5×5 k-mesh, spin-polarised): from 36 s (bands at 30 k-points) to 44 s (bands at 61 k-points) on 16 vCPUs (Intel Xeon), summing to 2.0 min.", "r²SCAN+U finite-difference Γ-point phonons with their ground state (14 atoms, 5×5×5 k-mesh, spin-polarised): 9.3 min on 16 vCPUs (Intel Xeon).", "r²SCAN+U single point with Berry-phase polarisation (14 atoms, 5×5×5 k-mesh, spin-polarised): 78 s on 4 vCPUs (Intel Xeon).", "r²SCAN+U single point with Berry-phase polarisation, 16 runs (14 atoms, 5×5×5 k-mesh, spin-polarised): 46 s to 2.4 min each on 16 vCPUs (Intel Xeon), summing to 20 min.", "HSE06 single point (14 atoms, 3×3×3 k-mesh, spin-polarised): 3.9 min on 16 vCPUs (Intel Xeon).", "HSE06 DFPT permittivity and Born charges with their ground state (14 atoms, 3×3×3 k-mesh, 6×6×6 k-mesh for the field's response in a reduced basis, 2×2×2 k-mesh for the exact exchange in that response, spin-polarised): 60 min on 32 vCPUs (Intel Xeon).", "PBEsol+U single point, 13 runs (14 atoms, spin-polarised): from 12 s (16 k-points, light settings) to 61 s (128 k-points) on 4 vCPUs (Intel Xeon), summing to 6.0 min.", "PBEsol+U search for the lowest filling of the orbitals, 2 runs (14 atoms, 2×2×2 k-mesh, spin-polarised, light settings): 22 to 56 s each on 4 vCPUs (Intel Xeon).", "PBEsol+U relaxation, 2 runs (14 atoms, spin-polarised): 33 s (5×5×5 k-mesh, 2 steps) and 36 s (75 k-points, 6 steps) on 16 vCPUs (Intel Xeon).", "PBEsol+U single point with band energies (14 atoms, 5×5×5 k-mesh, bands at 61 k-points, spin-polarised): 57 s on 16 vCPUs (Intel Xeon).", "PBEsol+U single point with band energies, 2 runs (14 atoms, 5×5×5 k-mesh, spin-polarised): 77 s (bands at 21 k-points) and 84 s (bands at 15 k-points) on 4 vCPUs (Intel Xeon).", "PBEsol+U DFPT Γ-point phonons, permittivity and Born charges with their ground state (14 atoms, 5×5×5 k-mesh, 7×7×7 k-mesh for the density and further k-points of its own for the field's response, spin-polarised): 9.1 min on 32 vCPUs (Intel Xeon).", "Together these used 49 vCPU-hours."]}}